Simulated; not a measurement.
{"formula": "La3Cu3Bi4", "space_group": "I-43d", "property": "point defect", "of": {"defect": "interstitial Cu"}, "method": {"name": "r²SCAN+rVV10 supercell at one k-point, searched from several starting structures in PBEsol, corrected for its size, and set against HSE06's band edges", "program": "VASP 6.6.1, with our DFT code for the band edges and the permittivity, and pydefect 0.10.1 for the correction", "known_error": "This sort of defect wasn't checked systematically, but donors' levels deeper than 0.1 eV were 0.4 eV from measured ones on average, and anion vacancies' 0.6 eV; formation energies were 0.5 eV off for Schottky and Frenkel pairs, nearly all in halides, and a like calculation of neutral oxygen vacancies was 0.8 eV off."}, "notes": ["Charges from +3 to −1 were calculated, in a supercell of 60 atoms whose images lie 10.0 Å apart. There, at one mean-value k-point, away from Γ, VASP relaxed nine defect structures with PBEsol, and then, with r²SCAN+rVV10, the best at each charge that the defect held. A relaxation stops, often at its first step in the second functional, once it is predicted to gain under 4 meV more in the first or 8 meV in the second, and that gain is counted. One that runs out of steps may have up to 50 meV left. The size correction (after Kumagai and Oba) uses a static permittivity of 28, from our DFT code's perturbation theory with r²SCAN. That functional gives this crystal a direct gap of only 0.49 eV, so the permittivity is a rough one, from a coarse k-mesh that avoids the points of high symmetry.", "Where Cu has a partly filled d or f shell, its levels are less sure, since r²SCAN misplaces such a shell. Much of the conduction-band bottom lies on La, whose 4f levels r²SCAN+rVV10 misplaces, so the defect's levels are less sure than usual.", "Only its likeliest places were calculated, so a lower one may have been missed. Only the nearest neighbours are listed, so longer bonds may be left out.", "The remaining notes are on the crystal's structure and ground state.", "The ground state's band edges weren't searched for again with spin–orbit coupling, so its gap with that may be too wide. The ground state's two gaps alone don't show whether spin–orbit coupling has inverted the bands.", "With spin–orbit coupling a gap in r²SCAN+rVV10 is usually too narrow, unless the bands are inverted, so it needn't be nearer the real one than the gap without."], "caution": "The crystal's structure or ground state is in some doubt; see the notes after the results.", "structure": {"cell": {"a": 10.024}, "sites": [["La", "12a", 0.375, 0, 0.25], ["Cu", "12b", 0.875, 0, 0.25], ["Bi", "16c", 0.0805, 0.0805, 0.0805]], "relaxed_in": "r²SCAN+rVV10", "starting_structure": "a calculated one from the Materials Project"}, "values": {"host_band_gap_eV": 0.54, "stable_charges": [1, 0], "transition_levels": [{"charges": "+1/0", "above_valence_band_eV": 0.53, "below_conduction_band_eV": 0.01, "kind": "shallow donor"}], "formation_energy_with_fermi_level_at_valence_band_top_eV": {"+1": 1.12, "0": 1.66}, "formation_energy_with_fermi_level_in_mid_gap_eV": 1.39, "growth_for_these_energies": {"favours_the_defect": "most", "chemical_potentials_from_elements_at_0_K_eV": {"Cu": 0.0}, "in_equilibrium_with": ["the phases into which the crystal would decompose, in its place", "elemental Cu"]}}, "ground_state": {"method": "r²SCAN+rVV10", "program": "our DFT code", "energy_above_hull_meV_per_atom": 8, "magnetic_order": "none"}, "notes_on_the_results": {"notes": ["Aligned by the mean electrostatic potential, HSE06's valence-band top lies 0.10 eV below r²SCAN+rVV10's, and its conduction-band bottom level with r²SCAN+rVV10's, whose gap is 0.43 eV with the supercell's settings. These values leave out spin–orbit coupling, which narrows the ground state's gap by 0.21 eV. Unless it is said below, a deep level stays put while those edges move, so its depth changes by that edge's shift.", "The level (+1/0) is shallow: no deeper state of its electron was found by a search that began in PBEsol, and a hydrogen-like model with a calculated band mass of 0.3 free-electron masses binds it by under 0.01 eV.", "At a charge of +1, it has 2 Bi at 2.44 to 2.53 Å, 3 La at 2.84 to 2.90 Å and 3 Cu at 2.89 to 2.97 Å.", "These energies put the crystal 8 meV per atom above its competing phases of other formulas, which is within the functional's error, so it is taken as level with them, which narrows the chemical potentials' range or fixes them.", "The remaining notes are on the crystal's structure and ground state.", "In r²SCAN+rVV10, a gap as narrow as this crystal's is often half the real one, or less."]}, "run_times": {"this_property": ["Our DFT code, r²SCAN single point, 2 runs (20 atoms): 20 s (3×3×3 k-mesh) and 39 s (5×5×5 k-mesh) on 4 vCPUs (AMD EPYC).", "Our DFT code, r²SCAN single point with band energies (20 atoms, 4×4×4 k-mesh, bands at 20 k-points): 22 s on 16 vCPUs (AMD EPYC).", "Our DFT code, r²SCAN single point with band energies, 2 runs (20 atoms): 52 s (4×4×4 k-mesh, bands at 9 k-points) and 57 s (32 k-points, bands at 4 k-points) on 4 vCPUs.", "Our DFT code, HSE06 single point with band energies (20 atoms, 3×3×3 k-mesh, bands at 1 k-point): 3.3 min on 16 vCPUs (AMD EPYC).", "Our DFT code, r²SCAN DFPT permittivity and Born charges with their ground state (20 atoms, 3×3×3 k-mesh): 76 s on one H100 GPU.", "Our DFT code, r²SCAN DFPT Γ-point phonons with their ground state (20 atoms, 3×3×3 k-mesh): 2.3 min on one H100 GPU.", "pydefect, finite-size charge corrections, 9 runs: 2 to 3 s each on 4 vCPUs (AMD EPYC), summing to 22 s.", "Its runs, timed or not, include those on the perfect crystal, and any on an element, but not those behind its hull of competing phases."]}}